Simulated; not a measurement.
{"formula": "Ca3LaPt4", "space_group": "P4/mmm", "property": "orbital make-up of the electronic states", "method": {"name": "r²SCAN, with Löwdin's projections of the states", "program": "our DFT code", "known_error": "In our tests on 61 crystals, our DFT code and VASP agreed within 0.05 eV on a centre and 1 point on a share nine times in ten, but another choice of orbitals often changes a share by 10 to 60% of itself, and typically moves a centre by 0.1 eV, or by 0.3 for an early metal's d and 0.7 for a metal's p."}, "notes": ["Our DFT code projects the states on free atoms' orbitals, made orthogonal by Löwdin's method, and our own script averages over energy, so counts and shares are approximate.", "A shell's centre is the mean energy of the middle 80% of its filled states, over all its element's atoms, and its marks are the means around their 10% and 90% points. Its count includes its share of the bonds, so a formally empty shell has one too.", "Energies are from the Fermi level, and states are counted down to −12 eV, or −17 for La 5d. A shell may have gaps between its marks, so its centre is a mean and needn't be a level. Weight in a distant band can pull a mark far out, and the centre too.", "Densities of states are of both spins, and are converged to about 5%, except beside narrow peaks and in dips. Those at the Fermi level are averaged over about 0.1 eV, so beside a steep edge they take in its tail.", "The rest of the states lies in shells that aren't named, such as most elements' outer s, or in no orbital, as between the atoms. Most metals' empty p shells aren't projected on, so their neighbours' counts and shares take in part of that weight.", "The empty d shell of Ca is projected on for the shares, and not for the counts.", "The d shells of Ca and La are wide enough to take in part of the neighbours' states, so their weight in the filled states and at the Fermi level can be too high.", "The f shell of La is empty in the free atom, so its count is mixed in from other states, and its weight in the filled states and at the Fermi level depends much on the projection.", "These states are calculated without spin–orbit coupling, which would split Pt 5d."], "values": {"filled_shells": {"La 5d": {"electrons_per_atom": 2.3, "centre_eV": -3.17, "lower_mark_eV": -4.5, "upper_mark_eV": -0.7}, "La 4f": {"electrons_per_atom": 0.2, "centre_eV": -2.59, "lower_mark_eV": -3.6, "upper_mark_eV": -1.0}, "Pt 5d": {"electrons_per_atom": 9.3, "centre_eV": -2.89, "lower_mark_eV": -3.8, "upper_mark_eV": -1.9}}, "states_at_the_fermi_level_per_eV_per_atom": 0.31, "mean_states_per_eV_per_atom_in_ranges_from_the_fermi_level": {"−1.5 to 0 eV": 0.35, "−0.3 to 0 eV": 0.25, "0 to 0.3 eV": 0.35, "0 to 1.5 eV": 0.49}, "shares_at_the_fermi_level_percent": {"Ca 3d": 26, "La 5d": 26, "Pt 5d": 15, "La 4f": 1, "the rest": 32}, "states_at_the_fermi_level_per_eV_per_atom_of_its_element": {"Ca 3d": 0.22, "La 5d": 0.64, "La 4f": 0.034, "Pt 5d": 0.094}}, "structure": {"cell": {"a": 4.984, "c": 7.004}, "sites": [["Ca", "1a", 0, 0, 0], ["Ca", "1b", 0, 0, 0.5], ["Ca", "1c", 0.5, 0.5, 0], ["La", "1d", 0.5, 0.5, 0.5], ["Pt", "4i", 0, 0.5, 0.2484]], "relaxed_in": "r²SCAN", "starting_structure": "a calculated one from the Alexandria database"}, "ground_state": {"method": "r²SCAN", "program": "our DFT code", "energy_above_hull_meV_per_atom": 38, "magnetic_order": "none"}, "notes_on_the_results": {"notes": ["Within 1.5 eV of the Fermi level the density of states, per eV and atom and averaged over about 0.1 eV, is highest (0.68) at −1.05 eV. Within 1.5 eV of the Fermi level it is lowest (0.11) at −0.60 eV."]}, "run_times": {"this_property": ["Our DFT code, r²SCAN single point with density of states, 2 runs (8 atoms, 245 k-points, 1,690-point k-mesh for the density of states): 11 to 14 s each on 16 vCPUs (AMD EPYC).", "Of these, the runs added for the analysis of the shells (methods run: r²SCAN) used 3.7 vCPU-minutes.", "Of these, the runs added for the analysis of the Fermi level (methods run: r²SCAN) used 2.9 vCPU-minutes.", "A calculation may also rest on runs that weren't added for it."]}}